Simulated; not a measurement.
{"step": "Rh(CH2CHCH2)* + O* → Rh* + CH2CHCH2O*", "face": "Rh(111)", "about": "Part of a network of reactions for the thermal atomic layer deposition of Rh on itself. The slab was cut from the crystal at rev-vdW-DF2's lattice (a = 3.811 Å), and is 6.6 Å thick, with its lowest 50% of atoms held. In rev-vdW-DF2's tests of this slab with Cl, CO and an adatom, a finer k-mesh than the energies' moved an energy of adsorption by up to 0.01 eV (0.6%), a wider cell (where the site was the same) by 0.04 eV (2.1%), and more held layers by 0.06 eV (3.0%), where the percentages are of those energies' mean size. The clean slab has no moment in rev-vdW-DF2, but r²SCAN+rVV10 has a magnetic state that is 3 meV an atom lower, which isn't used.", "method": "Plane-wave PAW DFT in our DFT code. rev-vdW-DF2 made the structures and vibrations, from starts that learned potentials proposed, and r²SCAN+rVV10, optB88-vdW and RPBE are single points on those structures. optB88-vdW is close kin to rev-vdW-DF2, so their agreement shows little, and RPBE has no dispersion, so it binds large fragments too weakly. A star marks what is adsorbed. Each fragment is alone in its cell on a clean face, where a film that grows is crowded and rough. Energies are electronic, with no zero-point energy unless they say so. The slab is Rh64, with its lowest 32 atoms held, in a cell of 1.01 nm² by 25 Å, with a dipole correction. Its k-mesh is 2×2 shifted for structures and 3×3 shifted for energies, which are extrapolated from a Gaussian smearing of 0.2 eV. Each energy had a search for lower electronic states. rev-vdW-DF2's also tested for a magnet, and the other methods have spin only where it found one. Wavenumbers are with the slab held still, so by the reduced mass the stretch of a bond to one of its atoms is too low, by up to about half where that atom is much the lighter. Reactants and products are each at their lowest found, and apart, from runs that aren't among those timed here. Atoms count as bonded within 1.22 times the sum of their covalent radii plus 0.1 Å, and hollows of different stacking aren't told apart.", "search": "The learned potential PET-MAD began 32 scans, and refined the lowest. Another learned potential climbed from 32 copies of the lowest tops. DFT tried 2 of the lowest paths, and a lower one may exist. Moves between sites and conformers are taken to be faster than the step. One calculator jumped between all these structures, which is the likely cause of any warning on its trajectory's energy.", "known_errors": ["Against 15 barriers of small molecules on Ru, Rh, Ir and NiAl, derived from measurements (three are those of functionals that match molecular beams, one of them RPBE), the mean absolute error was 0.41 eV (46% of the mean size) in rev-vdW-DF2, 0.50 (55%) in r²SCAN+rVV10, 0.35 (39%) in optB88-vdW and 0.16 (18%) in RPBE. On average rev-vdW-DF2 put the 7 from the gas 0.56 eV (77%) too low, the 5 splittings on the surface 0.29 eV (31%) too low and the 3 recombinations 0.28 eV (22%) too high. In rev-vdW-DF2, 29 differences between them of over 0.2 eV (0.87 on average) were 58% off, and 86% had the right sign. So rev-vdW-DF2 missed our pass mark (0.2 eV and 25%, with differences under 50% off and 85% right in sign). RPBE met it. Trends between faces are barely tested. No measured case had a halogen, a precursor or a large ligand, or was on Mo or a silicide.", "In all 26 whole reactions that were checked against tabulated enthalpies (of metal halides, carbonyls and RuO₄), all four methods put the way from the gaseous precursor to the film too far uphill, by a mean 1.6 to 1.9 eV a molecule (47% to 57% of the mean size). Their spread doesn't show this error, and how it's shared among the steps is unknown.", "A random 162 steps were searched again on PET-MAD alone, about three times as hard and from another seed. In rev-vdW-DF2 its top was over 0.1 eV lower (about 14% of a typical barrier) in 24, and that much higher in 11. Only 10 of the lower ones were converged saddles that lead to the products, and those were at most 0.5 eV lower.", "As a test of the program alone, VASP made r²SCAN+rVV10 single points on the same structures for 1099 steps of smaller fragments without spin. Its barriers differed from our DFT code's by a mean 0.004 eV (0.6% of their mean size), and by at most 0.03."], "outcome": "The top is a saddle that was converged on DFT's forces, with a negative curvature along its mode. DFT relaxations from its two sides gave the structures before and after it. Those could stop at 0.05 eV/Å, so either may be a shelf and no true minimum. It's the highest point of a path of several stages, not all of which DFT followed.", "top_above_the_reactants_eV": {"rev-vdW-DF2": 1.69, "r²SCAN+rVV10": 1.8, "optB88-vdW": 1.68, "RPBE": 2.12, "range": "0.44 eV, 24% of their mean size (0.12 eV without RPBE)"}, "reaction_energy_eV": {"rev-vdW-DF2": 0.88, "r²SCAN+rVV10": 0.87, "optB88-vdW": 0.89, "RPBE": 1.27, "range": "0.40 eV, 41% of their mean size (0.02 eV without RPBE)", "signs": "agree"}, "rates": {"about": "By transition-state theory, at kT/h over the highest in free energy of the top and the two sides, with no tunnelling, diffusion or count of equivalent paths. Where two fragments meet, a constant is per site, and is to be multiplied by both coverages. The adsorbate's atoms vibrate harmonically on a rigid slab, with imaginary modes and those under 50 cm⁻¹ raised to that, which understates the entropy of what is loosely bound.", "°C": [200, 300, 400], "forward": {"rev-vdW-DF2_zero_point_change_to_the_top_eV": -0.07, "rev-vdW-DF2_prefactor_over_the_top_at_300_°C_per_s": "7.8e+11", "log10_rate_constant_per_s": {"rev-vdW-DF2": [-5.3, -2.3, -0.2], "r²SCAN+rVV10": [-6.6, -3.3, -1.1], "optB88-vdW": [-5.2, -2.2, -0.1], "RPBE": [-9.9, -6.1, -3.4], "range": [4.7, 3.9, 3.3], "range_without_RPBE": [1.4, 1.1, 1.0]}}, "backward": {"rev-vdW-DF2_zero_point_change_to_the_top_eV": -0.12, "rev-vdW-DF2_prefactor_over_the_top_at_300_°C_per_s": "3.2e+12", "log10_rate_constant_per_s": {"rev-vdW-DF2": [5.1, 6.5, 7.4], "r²SCAN+rVV10": [3.8, 5.3, 6.5], "optB88-vdW": [5.3, 6.6, 7.6], "RPBE": [4.6, 6.0, 7.1], "range": [1.5, 1.3, 1.1], "range_without_RPBE": [1.5, 1.3, 1.1]}}}, "in_rev-vdW-DF2": {"apart": {"Rh(CH2CHCH2)*": "Rh to 3 Rh", "O*": "O to 3 Rh", "Rh*": "Rh to 3 Rh", "CH2CHCH2O*": "C to 1 Rh (×2); O to 2 Rh"}, "along_the_path": {"before": {"eV_against_the_top_on_the_structures_mesh": -1.29, "parting_Rh1–C5_Å": 2.21, "forming_C2–O10_Å": 3.87, "bonded": "Rh to 3 Rh; C to 1 Rh; O to 3 Rh"}, "top": {"eV_against_the_top_on_the_structures_mesh": 0.0, "parting_Rh1–C5_Å": 2.17, "forming_C2–O10_Å": 1.97, "bonded": "Rh to 3 Rh; C to 1 Rh; O to 3 Rh"}, "after": {"eV_against_the_top_on_the_structures_mesh": -0.59, "parting_Rh1–C5_Å": 2.05, "forming_C2–O10_Å": 1.44, "bonded": "Rh to 3 Rh; C to 1 Rh; O to 3 Rh"}}, "at_the_top": {"bonds_to_the_slab_Å": {"Rh1–Rh(s)": [2.45, 2.54, 2.6], "C7–Rh(s)": [2.14], "O10–Rh(s)": [2.02, 2.05, 2.08]}, "own_bonds_Å": {"Rh1–C5": 2.17, "C2–C5": 1.41, "Rh1–H6": 1.92, "C5–H6": 1.15, "C5–C7": 1.47}, "bader_charge_e": -0.59, "bader_charges_e": {"Rh1": 0.09, "C2": 0.09, "C5": -0.09, "C7": -0.1, "O10": -0.76}, "work_function_eV": {"clean": 5.43, "with_it": 4.55}, "d_band_centre_of_the_bonded_atoms_when_clean_eV": -1.77, "largest_move_of_a_slab_atom_Å": 0.16, "wavenumbers_cm-1": "393i 81 93 105 178 189 222 273 310 363 382 443 489 649 767 854 913 962 994 1012 1039 1174 1303 1392 1440 2449 2930 3015 3033 3130", "structure_Å": "Rh1 0.00 0.00 2.01; C2 0.60 -2.76 3.12; H3 1.17 -3.69 3.22; H4 -0.36 -2.72 3.64; C5 1.28 -1.56 2.81; H6 1.03 -0.67 3.49; C7 2.65 -1.62 2.29; H8 3.26 -0.73 2.52; H9 3.19 -2.54 2.57; O10 -0.04 -3.39 1.37; Rh(s) -0.12 -1.77 0.11; Rh(s) -1.48 0.53 0.02; Rh(s) 1.30 0.56 0.01; Rh(s) 2.65 -1.78 0.16; Rh(s) -1.47 -4.15 0.06; Rh(s) 1.26 -4.16 0.03"}}, "run_times": ["a search for a fragment's poses with the learned potential PET-MAD (73 atoms): 285 s on 16 vCPUs (AMD EPYC).", "a search for a step's saddles with the learned potential PET-MAD (74 atoms): 1,792 s on 16 vCPUs (AMD EPYC).", "rev-vdW-DF2 search for a saddle and its ends in our DFT code, with the learned potential PET-MAD choosing the steps (74 atoms): 704 s on 16 vCPUs (AMD EPYC).", "rev-vdW-DF2 relaxation of a slab in our DFT code (64 atoms): 27 s on 16 vCPUs (AMD EPYC).", "rev-vdW-DF2 single point on a slab in our DFT code, with a search for lower electronic states, 3 runs (64 to 74 atoms): 18 to 317 s each on 16 vCPUs (AMD EPYC).", "r²SCAN+rVV10 single point on a slab in our DFT code, with a search for lower electronic states, 2 runs (64 to 74 atoms): 101 to 154 s each on 16 vCPUs (AMD EPYC).", "optB88-vdW single point on a slab in our DFT code, with a search for lower electronic states, 2 runs (64 to 74 atoms): 40 to 68 s each on 16 vCPUs (AMD EPYC).", "RPBE single point on a slab in our DFT code, with a search for lower electronic states, 2 runs (64 to 74 atoms): 29 to 57 s each on 16 vCPUs (AMD EPYC).", "searches for saddles and their ends with a learned potential, and not DFT (74 atoms): 24 s on one shared H100.", "rev-vdW-DF2 force constants of an adsorbate by finite differences in our DFT code, 2 runs (74 atoms): 444 to 550 s each on 16 vCPUs (AMD EPYC)."]}